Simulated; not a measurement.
{"title": "A matched pair for the selective deposition of Mo: Mo(C₆H₆)₂, with SiMe₃(NMe₂) as the inhibitor, on Mo(110) and on Si₃N₄", "precursor": "Mo(C₆H₆)₂ [bis(benzene)molybdenum]", "inhibitor": "SiMe₃(NMe₂) [(dimethylamino)trimethylsilane]", "co-reactant": "H₂ [hydrogen]", "series": ["Selective deposition: each precursor, after SiMe₃(NMe₂) [(dimethylamino)trimethylsilane], on two surfaces. The first is bare Mo(110), and the second is amorphous Si₃N₄ with 4.3 NH₂ and 4.3 NH per nm²", "Selective deposition: Mo(C₆H₆)₂ [bis(benzene)molybdenum], after each inhibitor, on two surfaces. The first is bare Mo(110), and the second is amorphous Si₃N₄ with 4.3 NH₂ and 4.3 NH per nm²"], "method": "Plane-wave PAW DFT, on periodic slabs. Learned potentials quenched any glass and proposed the poses and paths, and r²SCAN+rVV10 refined the lowest, so it gives the structures, bond lengths and charges. The other functionals' energies are single points on those structures, with hybrids only where the slab has a gap. A lower pose or path may exist, and only a few sorts of first reaction were searched. On a layer those were up to three sorts at what is left of the surface, and one attack on the inhibitor.", "known_errors": "Such calculations failed our test of whether they predict a measured selectivity. A kinetic rule, which we fixed beforehand, turned their energies into a call of growth on one surface, on the other, or with no selectivity. It was right for 22 of 50 published cases (44%), where always saying “no selectivity” is right for 25. Of the 25 selective cases it got 6 and had 3 backwards, and it called 9 of the other 25 selective. Where all the functionals agreed it was right for 19 of 38. On 24 further cases it got 11, as does that same guess. This tests the slabs, the energies and that rule together, and says nothing of any one energy's accuracy. The simpler comparisons of rates that are given here weren't tested themselves, and neither they nor the methods' agreement should be read as a forecast of whether or where a film grows. Each surface is one small, ideal patch, which is taken to stay as it is. A rate is that of the most reactive site that was found, however scarce, so a face with few such sites can seem as reactive as one with many. Steps, grain boundaries, dirt, later reactions, the precursor's decomposition in the gas and the growth of nuclei are left out, so a ratio of first steps' rates isn't a film's selectivity. This method's transition states missed our check against measurements: r²SCAN+rVV10 put 18 of 19, mostly of small molecules on silicon and metals, lower against the gas than experiments do, and was off by 0.38 eV on average (76% of their mean size, or 3.7 decades in a rate at 250 °C), and rev-vdW-DF2 by 0.30 eV (59%). A second check judged r²SCAN+rVV10's mean errors by pass marks that we fixed beforehand. Its measurements are mostly of small molecules, and its desorptions mostly of weakly bound ones, near 200 K. The 55 free-energy barriers to desorption from metals were 22% off, mostly too high, which passes, but is no better than guessing one value for all (rev-vdW-DF2 was 30% off, mostly too low, and misses). Without Au and Ag r²SCAN+rVV10's error is 32%, which would miss. The 31 on bare oxides and graphite were 18% off, which passes (rev-vdW-DF2 was 29% off, and misses). The 20 prefactors of desorption were 1.5 decades off, mostly too high, which only just passes, but is no better than guessing one value for all. The 16 free-energy barriers to a first reaction on metals were 26% off, mostly too low, which misses (rev-vdW-DF2 was 26% off, mostly too low, and misses). The 14 free-energy barriers to a layer's decomposition on metals were 51% off, mostly too high, which misses, and is no better than guessing one value for all (rev-vdW-DF2 was 50% off, and misses). The worst was four times too high, in a perfect layer that left its fragments no free site, and 3 more layers gave no value. The 10 chances that a precursor reacts at a collision were 4.2 decades off, too high in 8, which misses, and is no better than guessing one value for all (rev-vdW-DF2 was 4.0 decades off, too high in 8, and misses). About half of those references are our estimates from the dose that saturates a face, whereas the calculation is for its best site. The 12 chances that H₂ or CH₄ reacts at a collision with a metal were 1.6 decades off, too high in 12, which passes (rev-vdW-DF2 was 1.0 decades off, too high in 10, and passes). The 43 full layers' densities were 27% off, which misses. On metals the outcome was right for 42 of 43 molecules that react on heating, and 18 of 27 that leave whole, which misses. Another 5 of its slowest cases hadn't ended. No rate was checked for a precursor of Mo, Ru or Hf, on a native oxide, or for any precursor on a layer. The Si₃N₄ slab isn't in its lowest form. The values here count from the slab as it was prepared, unless they say otherwise.", "definitions": "Energies are electronic ones, in eV, with no zero-point term. A binding energy, a top and a reaction energy count from the surface and the molecule apart, and are negative where they lie lower. A reaction's top is its highest saddle, or what stands in for one, and its products may lie higher still. Its barrier is that top above the whole molecule's bound state, as it's given. No barrier was searched between that state and the gas or a path's start, so the desorption barrier is taken as the binding's size. A reaction's values are those of the site where its path was followed, and its product may lie lower at another. A table of the fastest reaction's rates takes each method's own fastest at each temperature. But on a layer each reaction's way in from the gas was followed too, and gives the top where it's the harder step. A layer's loss counts from the intact layer, with any co-reactant apart. It's that of one of the better-held molecules, so a weaker one may go sooner, and the last ones later. A method that has no value for it is given r²SCAN+rVV10's in the fates. Those and the uptakes are a freshly dosed layer's, before any co-reactant. A star marks what is bound to the surface, and ·H a molecule or ligand that has taken up a hydrogen.", "rates": {"about": "Rates are by transition-state theory, from each named method's energies on r²SCAN+rVV10's structures, with a value for each temperature. The spread is the range of the methods' logarithms. rev-vdW-DF2 and optB88-vdW are close kin, so their agreement shows little. Gases are ideal, with their translation, rigid rotation, symmetry number and spin. Calculated vibrations are r²SCAN+rVV10's harmonic ones, of the whole molecule and of the surface's light atoms that it engages. A small imaginary one counts as real, and any under 50 cm⁻¹ is raised to that. Estimated vibrations come from a rule of ours, which turns a gas's rigid motions into soft vibrations and is fitted to calculated ones, so their prefactors are only typical ones. On 919 calculated states, most of them outside that fit, it misses the free energy's thermal part by 12% on average (about 13-fold in a rate at 280 °C), and by far more with bulky ligands, so it's shifted to match a like calculated state where there is one. For a bulky precursor that is bonded or reacting on an insulator's layer, that shift instead comes from fits of ours to how tightly its structure is held, made on about 4,000 calculated states. With each face left out in turn, they miss those states' thermal part by 5% on average (about threefold in a rate at 250 °C). They're less sure in the most crowded states, and at a top that is no saddle. On a conductor's layer the same fits are used, and are less sure, since they were made on insulators. They're corrected there by half of their mean miss on the clean face, for that precursor or else for others. Every site is taken to cover 0.2 nm², to match the calculated one, to ignore its neighbours and to trap each molecule that strikes it while it's empty. Desorption follows from that by detailed balance. “At once” marks a constant over kT/h, about 10¹³ s⁻¹, where this theory fails and no spread is given. A reaction's rate is how fast an unreacted site is converted for good, if that were its only reaction. A product can fall back until its by-product leaves, or until a further step uses it up, which is assumed to take a second. Only the time that a site spends unreacted is counted, so a rate can exceed that step's. A layer's group that leaves as a molecule counts as lost only once it's in the gas. An H atom that splits off an arriving molecule on a metal is assumed not to return. The rate includes the wait for a molecule, so it can't exceed the collisions, and methods that all reach that limit may still differ on the barrier. Tunnelling, other conformers and a weakly bound molecule's free gliding are left out, so the spread isn't the whole error. These are single steps on an ideal face, and not rates of growth.", "celsius": [150, 250, 350], "pressures_Pa": {"precursor": 10, "inhibitor": 100, "co-reactant": 100}}, "surfaces": {"Mo(110)": {"is": "bare Mo(110)", "work_function_eV": {"r²SCAN+rVV10": 4.74}}, "Si₃N₄": {"is": "amorphous Si₃N₄ with 4.3 NH₂ and 4.3 NH per nm²", "note": "This is one patch of 1.2 nm² of one glass, whose sites differ from each other and from other patches'. Its top has tetrahedra that share an edge, which may be unusually reactive.", "slab's_band_edges_from_the_vacuum_eV": {"r²SCAN+rVV10": {"highest_filled": -4.53, "lowest_empty": -0.76}, "HSE06-D3(BJ)": {"highest_filled": -5.15, "lowest_empty": -0.75}}}}, "precursor_on_the_clean_surfaces": {"Mo(110)": {"cell": "1.12 nm², 64 atoms before the gas, 3×3 k-points and 510 eV", "doubts": ["Some of these results are doubtful; see the notes after them."], "whole_molecule": {"held_by": "3 bonds between its Mo and the face's Mo and 15 bonds between its C and the face's Mo", "shortest_distances_Å": {"its Mo to the face's Mo": 2.44, "its C to the face's Mo": 2.16}, "its_most_stretched_bond": "Mo–C, by 128%", "bader_charge_of_the_bound_molecule_e": -2.13, "binding_energy_eV": {"r²SCAN+rVV10": -4.48, "rev-vdW-DF2": -4.0, "optB88-vdW": -3.71, "spread": "0.77 eV (17%)"}, "vibrations": "calculated"}, "fastest_reaction_by_r²SCAN+rVV10_at_250_C": {"equation": "Mo(C₆H₆)₂ → C₁₂H₁₁Mo* + H*, by C–H scission", "doubts": ["Its top is the highest structure on the lowest way through all that DFT's search calculated, and may be no true saddle.", "Some of these results are doubtful; see the notes after them."], "sort": "scission of one of its C–H bonds", "lengths_at_its_top_Å": {"C–H, parting": 1.58}, "bader_charge_of_the_gas's_atoms_at_its_end_e": -2.71, "reaction_energy_eV": {"r²SCAN+rVV10": -4.9, "rev-vdW-DF2": -4.37, "optB88-vdW": -4.07, "spread": "0.83 eV (17%)"}, "vibrations": "calculated", "log10_prefactor_per_second_at_250_C": 13.2, "notes_on_the_results": {"doubts": ["An approximate top stands in for its transition state, so its rate is rough.", "On its path the molecule comes near its periodic image, so the values include that contact."]}}, "log10_rate_of_the_fastest_reaction_per_site_per_second": {"r²SCAN+rVV10": [4.2, 4.2, 4.1], "rev-vdW-DF2": [4.2, 4.2, 4.1], "optB88-vdW": [4.2, 4.2, 4.1], "spread": [0.0, 0.0, 0.0]}, "notes_on_the_results": {"doubts": ["The bound molecule comes within 2.0 Å of its periodic image, so its energy includes that contact.", "The bound molecule has a bond far longer than in the gas (Mo–C, by 128%), so it's only loosely called whole. Its binding, and the barriers that count from it, are those of a molecule that has already opened or partly come apart."]}}, "Si₃N₄": {"cell": "1.16 nm², 105 atoms before the gas, 1×1 k-points and 510 eV", "whole_molecule": {"held_by": "no bond or hydrogen bond, going by distances", "shortest_distances_Å": {"its Mo to the face's H": 2.92}, "bader_charge_of_the_bound_molecule_e": 0.01, "binding_energy_eV": {"r²SCAN+rVV10": -0.83, "rev-vdW-DF2": -0.71, "optB88-vdW": -0.92, "HSE06-D3(BJ)": -0.93, "ωB97M-V": -0.94, "spread": "0.23 eV (28%)"}, "vibrations": "calculated", "desorption": {"log10_prefactor_per_second_at_250_C": 16.7, "log10_rate_constant_per_second": {"r²SCAN+rVV10": [8.2, 9.9, 10.9], "rev-vdW-DF2": [9.6, 11.0, 11.9], "optB88-vdW": [7.1, 8.9, 10.2], "HSE06-D3(BJ)": [7.0, 8.8, 10.1], "ωB97M-V": [6.9, 8.8, 10.1], "spread": [2.7, 2.2, 1.8]}}}, "fastest_reaction_by_r²SCAN+rVV10_at_250_C": {"equation": "Mo(C₆H₆)₂ → Mo(C₆H₆)* + C₆H₆", "doubts": ["Some of these results are doubtful; see the notes after them."], "sort": "loss of its C₆H₆ to the gas", "lengths_at_its_top_Å": {"Mo–C, parting": 4.66, "Mo–N, forming": 2.37}, "reaction_energy_with_the_by_product_in_the_gas_eV": {"r²SCAN+rVV10": 0.9, "rev-vdW-DF2": 0.91, "optB88-vdW": 0.74, "HSE06-D3(BJ)": 0.77, "spread": "0.17 eV (19%)"}, "desorption_barrier_of_the_by_product_eV": {"r²SCAN+rVV10": 0.53, "rev-vdW-DF2": 0.45, "optB88-vdW": 0.62, "HSE06-D3(BJ)": 0.59, "spread": "0.17 eV (32%)"}, "vibrations": "calculated", "log10_prefactor_per_second_at_250_C": 12.5, "notes_on_the_results": {"doubts": ["Its saddle is very loose, or another motion's."]}}, "log10_rate_of_the_fastest_reaction_per_site_per_second": {"r²SCAN+rVV10": [-16.2, -13.2, -11.1], "rev-vdW-DF2": [-17.4, -14.1, -11.9], "optB88-vdW": [-13.3, -10.9, -9.1], "HSE06-D3(BJ)": [-14.0, -11.4, -9.6], "spread": [4.1, 3.2, 2.8]}, "other_reactions": [{"equation": "N–H* + Mo(C₆H₆)₂ → N–Mo(C₆H₆)(C₆H₆·H)*", "doubts": ["Its top is the highest structure on the lowest way through all that DFT's search calculated, and may be no true saddle."], "r²SCAN+rVV10": {"reaction_energy_eV": 0.22}, "notes_on_the_results": {"doubts": ["At 250 °C its product mostly falls back."]}}]}}, "inhibitor_on_the_clean_surfaces": {"Mo(110)": {"cell": "1.12 nm², 64 atoms before the gas, 3×3 k-points and 510 eV", "whole_molecule": {"held_by": "1 bond between its N and the face's Mo", "shortest_distances_Å": {"its N to the face's Mo": 2.45}, "its_most_stretched_bond": "Si–N, by 5%", "bader_charge_of_the_bound_molecule_e": -0.12, "binding_energy_eV": {"r²SCAN+rVV10": -1.33, "rev-vdW-DF2": -1.1, "optB88-vdW": -1.15, "spread": "0.23 eV (17%)"}, "vibrations": "calculated", "desorption": {"log10_prefactor_per_second_at_250_C": 18.6, "log10_rate_constant_per_second": {"r²SCAN+rVV10": [3.2, 6.1, 8.1], "rev-vdW-DF2": [5.9, 8.4, 10.0], "optB88-vdW": [5.3, 7.9, 9.6], "spread": [2.7, 2.3, 1.9]}}}, "fastest_reaction_by_r²SCAN+rVV10_at_250_C": {"equation": "SiMe₃(NMe₂) → C₅H₁₄NSi* + H*, by C–H scission", "doubts": ["Some of these results are doubtful; see the notes after them."], "sort": "scission of one of its C–H bonds", "lengths_at_its_top_Å": {"C–H, parting": 1.43}, "bader_charge_of_the_gas's_atoms_at_its_end_e": -1.11, "barrier_eV": {"r²SCAN+rVV10": 0.41, "rev-vdW-DF2": 0.4, "optB88-vdW": 0.48, "spread": "0.08 eV (20%)"}, "top_eV": {"r²SCAN+rVV10": -0.92, "rev-vdW-DF2": -0.7, "optB88-vdW": -0.67, "spread": "0.25 eV (27%)"}, "reaction_energy_eV": {"r²SCAN+rVV10": -2.35, "rev-vdW-DF2": -2.03, "optB88-vdW": -1.97, "spread": "0.38 eV (16%)"}, "vibrations": "calculated", "log10_prefactor_per_second_at_250_C": 12.0, "notes_on_the_results": {"doubts": ["Its reaction energy is that of a lower form of the product, to which no way was calculated."]}}, "log10_rate_of_the_fastest_reaction_per_site_per_second": {"r²SCAN+rVV10": [5.4, 5.3, 5.3], "rev-vdW-DF2": [5.4, 5.3, 4.8], "optB88-vdW": [5.4, 5.2, 4.6], "spread": [0.0, 0.1, 0.7]}, "other_reactions": [{"equation": "SiMe₃(NMe₂) → SiC₄H₁₂N* + CH₃*", "doubts": ["Some of these results are doubtful; see the notes after them."], "r²SCAN+rVV10": {"top_eV": -0.85, "reaction_energy_eV": -2.36}, "notes_on_the_results": {"doubts": ["Its reaction energy is that of a lower form of the product, to which no way was calculated."]}}, {"equation": "SiMe₃(NMe₂) → SiMe₃* + NMe₂*", "doubts": ["Some of these results are doubtful; see the notes after them."], "r²SCAN+rVV10": {"reaction_energy_eV": -2.42}, "notes_on_the_results": {"doubts": ["No path was found.", "On its path the molecule comes near its periodic image, so the values include that contact."]}}]}, "Si₃N₄": {"cell": "1.16 nm², 105 atoms before the gas, 1×1 k-points and 510 eV", "whole_molecule": {"held_by": "1 hydrogen bond between its N and the face's H", "shortest_distances_Å": {"its N to the face's H": 2.12}, "bader_charge_of_the_bound_molecule_e": 0.01, "binding_energy_eV": {"r²SCAN+rVV10": -0.71, "rev-vdW-DF2": -0.63, "optB88-vdW": -0.85, "HSE06-D3(BJ)": -0.76, "ωB97M-V": -0.79, "spread": "0.22 eV (31%)"}, "vibrations": "calculated", "desorption": {"log10_prefactor_per_second_at_250_C": 17.7, "log10_rate_constant_per_second": {"r²SCAN+rVV10": [10.6, 12.0, 12.9], "rev-vdW-DF2": [11.5, 12.8, "at once"], "optB88-vdW": [9.0, 10.7, 11.8], "HSE06-D3(BJ)": [10.0, 11.5, 12.5], "ωB97M-V": [9.7, 11.3, 12.3], "spread": [2.5, 2.1, null]}}}, "fastest_reaction_by_r²SCAN+rVV10_at_250_C": {"equation": "N–H* + SiMe₃(NMe₂) → N–SiMe₃* + HNMe₂", "sort": "exchange of its NMe₂ with the face's N–H", "lengths_at_its_top_Å": {"N–H, parting": 1.58, "H–N, forming": 1.1, "Si–N, forming": 2.41}, "barrier_eV": {"r²SCAN+rVV10": 1.38, "rev-vdW-DF2": 1.32, "optB88-vdW": 1.37, "HSE06-D3(BJ)": 1.37, "ωB97M-V": 1.45, "spread": "0.13 eV (9%)"}, "top_eV": {"r²SCAN+rVV10": 0.67, "rev-vdW-DF2": 0.69, "optB88-vdW": 0.52, "HSE06-D3(BJ)": 0.61, "ωB97M-V": 0.66, "spread": "0.17 eV (25%)"}, "reaction_energy_with_the_by_product_in_the_gas_eV": {"r²SCAN+rVV10": -0.42, "rev-vdW-DF2": -0.34, "optB88-vdW": -0.43, "HSE06-D3(BJ)": -0.54, "ωB97M-V": -0.44, "spread": "0.20 eV (48%)"}, "desorption_barrier_of_the_by_product_eV": {"r²SCAN+rVV10": 0.5, "rev-vdW-DF2": 0.45, "optB88-vdW": 0.59, "HSE06-D3(BJ)": 0.53, "ωB97M-V": 0.55, "spread": "0.14 eV (28%)"}, "vibrations": "calculated", "log10_prefactor_per_second_at_250_C": 11.4}, "log10_rate_of_the_fastest_reaction_per_site_per_second": {"r²SCAN+rVV10": [-9.9, -8.2, -7.1], "rev-vdW-DF2": [-10.1, -8.4, -7.2], "optB88-vdW": [-8.0, -6.8, -5.9], "HSE06-D3(BJ)": [-9.2, -7.7, -6.6], "ωB97M-V": [-9.8, -8.1, -7.0], "spread": [2.1, 1.6, 1.3]}}}, "inhibitor_layers": {"Mo(110)": {"form": "a layer of SiC₅H₁₄N from SiMe₃(NMe₂), held by C–Mo and N–Mo bonds (SiMe₃(NMe₂) → SiC₅H₁₄N* + ½ H₂)", "molecules_in_the_cell": 3, "molecules_per_nm2": 2.0, "height_Å": 5.5, "bonds_to_the_face": {"C–Mo": {"for_each_molecule": 2.3, "mean_Å": 2.36}, "N–Mo": {"for_each_molecule": 1.0, "mean_Å": 2.44}}, "share_of_the_face_hidden_from_above": 0.82, "widest_opening_from_above_Å": 1.9, "widest_opening_with_one_missing_Å": 7.2, "energy_of_adding_the_first_eV": {"r²SCAN+rVV10": -1.64, "rev-vdW-DF2": -1.46, "optB88-vdW": -1.42, "spread": "0.22 eV (13%)"}, "loss_by_heat": {"equation": "C₅H₁₄NSi* → CH₂* + C₄H₁₂NSi*", "doubts": ["Only the scission of one of each molecule's Si–C bonds was searched. Its other bonds may part far sooner.", "Some of these results are doubtful; see the notes after them."], "top_eV": {"r²SCAN+rVV10": 0.28, "rev-vdW-DF2": 0.26, "optB88-vdW": 0.36, "spread": "0.10 eV (36%)"}, "reaction_energy_eV": {"r²SCAN+rVV10": -0.34, "rev-vdW-DF2": -0.27, "optB88-vdW": -0.13, "spread": "0.21 eV (62%)"}, "vibrations": "calculated and estimated", "log10_rate_of_crossing_its_top_per_molecule_per_second": {"r²SCAN+rVV10": [9.5, 10.1, 10.5], "rev-vdW-DF2": [9.8, 10.3, 10.7], "optB88-vdW": [8.6, 9.4, 9.9], "spread": [1.2, 0.9, 0.8]}, "notes_on_the_results": {"doubts": ["By r²SCAN+rVV10 at 250 °C its product mostly falls back, so its rate of crossing is an upper limit on its decomposing by this path.", "In C₅H₁₄NSi* → CH₂* + C₄H₁₂NSi* nothing was followed to the gas. Its products lie where the path ended, which may be far above their lowest places. So the molecule may decompose nearly as fast as it crosses that top."]}}, "loss_by_H₂": {"equation": "C₅H₁₄NSi* + H₂ → SiMe₃(NMe₂) + H*", "doubts": ["Some of these results are doubtful; see the notes after them."], "reaction_energy_with_the_by_product_in_the_gas_eV": {"r²SCAN+rVV10": 0.46, "rev-vdW-DF2": 0.46, "optB88-vdW": 0.58, "spread": "0.12 eV (26%)"}, "vibrations": "calculated", "notes_on_the_results": {"doubts": ["Its path passes through a minimum at -1.47 eV in r²SCAN+rVV10, and its rate includes the wait there, with another state's vibrations standing in for that minimum's.", "This is of H₂'s binding. The bound molecule has a bond far longer than in the gas (H–H, by 25%), so it's only loosely called whole.", "The layer is crowded, in that its weakest molecule gains 0.4 eV less than a lone one in r²SCAN+rVV10. Any one molecule's loss can relieve that, so a fast loss may only thin the layer."]}}}, "Si₃N₄": {"no_layer": "No layer was built, since by r²SCAN+rVV10 the whole molecule leaves within a second even at 100 °C, and no reaction that was found would leave a lasting product within an hour at 1 kPa and up to 400 °C."}}, "precursor_on_a_full_layer": {"Mo(110)": {"note": "These take the layer as given, though r²SCAN+rVV10 doesn't show it to stay at 150 or 250 or 350 °C.", "cell": "1.54 nm², with 151 atoms in the slab and its layer, 2×2 k-points and a cutoff of 510 eV", "not_searched": ["No attack on the inhibitor was searched, since none of the usual sorts suits it and this precursor."], "whole_molecule": {"held_by": "no bond or hydrogen bond, going by distances", "shortest_distances_Å": {"its C to an inhibitor's H": 2.62}, "height_of_its_Mo_above_the_undisturbed_layer's_highest_heavy_atom_Å": 2.4, "bader_charge_of_the_bound_molecule_e": 0.01, "binding_energy_eV": {"r²SCAN+rVV10": -0.65, "rev-vdW-DF2": -0.56, "optB88-vdW": -0.77, "spread": "0.21 eV (32%)"}, "vibrations": "estimated", "desorption": {"log10_prefactor_per_second_at_250_C": 16.4, "log10_rate_constant_per_second": {"r²SCAN+rVV10": [10.0, 11.2, 12.0], "rev-vdW-DF2": [11.1, 12.2, 12.8], "optB88-vdW": [8.6, 10.1, 11.1], "spread": [2.5, 2.1, 1.7]}}}, "fastest_reaction_by_r²SCAN+rVV10_at_250_C": {"equation": "Mo(C₆H₆)₂ → C₁₂H₁₁Mo* + H*, by C–H scission", "doubts": ["Some of these results are doubtful; see the notes after them."], "sort": "scission of one of its C–H bonds", "lengths_at_its_top_Å": {"C–H, parting": 1.49}, "barrier_eV": {"r²SCAN+rVV10": 1.03, "rev-vdW-DF2": 1.16, "optB88-vdW": 1.3, "spread": "0.27 eV (26%)"}, "top_eV": {"r²SCAN+rVV10": 0.38, "rev-vdW-DF2": 0.6, "optB88-vdW": 0.54, "spread": "0.22 eV (58%)"}, "reaction_energy_eV": {"r²SCAN+rVV10": -0.87, "rev-vdW-DF2": -0.55, "optB88-vdW": -0.69, "spread": "0.32 eV (37%)"}, "vibrations": "estimated", "log10_prefactor_per_second_at_250_C": 11.1, "notes_on_the_results": {"doubts": ["By r²SCAN+rVV10 at 250 °C its H could return within a second, so its rate holds only if that H is carried off.", "Its saddle wasn't followed down to the reactants and the products.", "The search moved inhibitors by up to 2.5 Å across the face, and the energies include that. No barrier to those moves was calculated, so the layer may block more than this shows."]}}, "log10_rate_of_the_fastest_reaction_per_site_per_second": {"r²SCAN+rVV10": [-4.0, -3.5, -3.2], "rev-vdW-DF2": [-6.7, -5.7, -5.0], "optB88-vdW": [-5.9, -5.1, -4.5], "spread": [2.7, 2.2, 1.8]}}}, "precursor_on_a_layer_with_one_molecule_missing": {"Mo(110)": {"note": "These take the layer as given, though r²SCAN+rVV10 doesn't show it to stay at 150 or 250 or 350 °C.", "cell": "1.54 nm², with 130 atoms in the slab and its layer, 2×2 k-points and a cutoff of 510 eV", "not_searched": ["No further reaction was searched, since in the learned potential the precursor reacts freely with the face itself."], "whole_molecule": {"held_by": "bonding of its Mo to the face's Mo, bonding of its C to the face's Mo and bonding of its H to the face's Mo", "shortest_distances_Å": {"its C to the face's Mo": 2.21, "its Mo to the face's Mo": 2.58}, "height_of_its_Mo_above_the_undisturbed_layer's_highest_heavy_atom_Å": -2.7, "bader_charge_of_the_bound_molecule_e": -1.19, "binding_energy_eV": {"r²SCAN+rVV10": -3.09, "rev-vdW-DF2": -2.76, "optB88-vdW": -2.75, "spread": "0.34 eV (11%)"}, "vibrations": "estimated", "desorption": {"log10_prefactor_per_second_at_250_C": 16.7, "log10_rate_constant_per_second": {"r²SCAN+rVV10": [-20.6, -13.4, -8.6], "rev-vdW-DF2": [-16.7, -10.3, -6.0], "optB88-vdW": [-16.5, -10.1, -5.8], "spread": [4.1, 3.3, 2.8]}}}, "fastest_reaction_by_r²SCAN+rVV10_at_250_C": {"equation": "Mo(C₆H₆)₂ → C₁₂H₁₁Mo* + H*, by C–H scission", "sort": "scission of one of its C–H bonds", "lengths_at_its_top_Å": {"C–H, parting": 1.47}, "barrier_eV": {"r²SCAN+rVV10": 0.11, "rev-vdW-DF2": 0.12, "optB88-vdW": 0.15, "spread": "0.04 eV (36%)"}, "top_eV": {"r²SCAN+rVV10": -2.97, "rev-vdW-DF2": -2.65, "optB88-vdW": -2.6, "spread": "0.37 eV (12%)"}, "reaction_energy_eV": {"r²SCAN+rVV10": -3.64, "rev-vdW-DF2": -3.26, "optB88-vdW": -3.24, "spread": "0.40 eV (11%)"}, "vibrations": "estimated", "log10_prefactor_per_second_at_250_C": 13.0}, "log10_rate_of_the_fastest_reaction_per_site_per_second": {"r²SCAN+rVV10": [4.2, 4.2, 4.1], "rev-vdW-DF2": [4.2, 4.2, 4.1], "optB88-vdW": [4.2, 4.2, 4.1], "spread": [0.0, 0.0, 0.0]}}}, "comparison": {"about": "These are calculated steps on ideal slabs, and no forecast of whether or where a film grows, even where the methods agree. A rule that we built on such steps called 22 of 50 published cases of selective deposition rightly (44%), where always saying “no selectivity” gets 25. What follows comes from the same states as the rates above. The precursor's uptake is how often an empty site gains it for at least a second. Where the bound molecule stays that long, every collision is assumed to count, less any that a calculated saddle before that state turns back. Otherwise it's the collisions times the chance of its likeliest reaction that leaves its central atom there. It has a range where a product can fall back or carry that atom off, or where the whole molecule, if it ignored its neighbours, would fill most sites but leaves within a second, as the further step that uses that state up takes a second or no time. Where r²SCAN+rVV10 has a by-product leave within that second, its calculated exit is the further step, and gives no range. By our own criterion the inhibitor stays where a lone molecule takes the layer's form within 100 s at 100 Pa, and then can't return to the gas within a second. A form that loses an H to a metal, or an acidic one to a bare metallic nitride's N or a metal's adsorbed O (whose hop to the metal is assumed), stays instead unless it's over 0.2 eV uphill in free energy, with that H adsorbed or gone as H₂ at 0.1 Pa, and always where we lack the H's energy. The layer is then taken to be complete, unless heat removes one of its molecules, or takes one over the top of a scission on a metal (other than a β hydrogen's), within a second, which may only thin it, and the precursor then has no rate. Nor has it where a form that wouldn't last crosses such a top, or loses one of two fragments other than H, sooner than it returns to the gas. Otherwise, where no form stays the surface is taken to be clean, though a few molecules may still break there, and where only another form does, whose layer wasn't calculated, the precursor has no rate. A layer is full by our own cut-off on what a further molecule gains, and a missing molecule's site is as it was before the inhibitor came. Further bonds, cross-links and reactions of a molecule's leftover ligands are left out, and only a few sorts of loss were searched. A form that has given off a by-product is assumed not to return, though on a hydroxylated oxide it might, by taking a neighbouring OH's proton.", "the_inhibitor's_fate": {"Mo(110)": {"note": "These leave out a possible way of decomposing, which wasn't searched.", "r²SCAN+rVV10": ["thins or decomposes", "thins or decomposes", "thins or decomposes"], "rev-vdW-DF2": ["thins or decomposes", "thins or decomposes", "thins or decomposes"], "optB88-vdW": ["thins or decomposes", "thins or decomposes", "thins or decomposes"]}, "Si₃N₄": {"r²SCAN+rVV10": ["reacts too slowly to stay", "reacts too slowly to stay", "reacts too slowly to stay"], "rev-vdW-DF2": ["reacts too slowly to stay", "reacts too slowly to stay", "reacts too slowly to stay"], "optB88-vdW": ["reacts too slowly to stay", "reacts too slowly to stay", "reacts too slowly to stay"], "HSE06-D3(BJ)": ["reacts too slowly to stay", "reacts too slowly to stay", "reacts too slowly to stay"], "ωB97M-V": ["reacts too slowly to stay", "reacts too slowly to stay", "reacts too slowly to stay"]}}, "log10_of_the_precursor's_uptake_on_Mo(110)_over_that_on_Si₃N₄": {"without the inhibitor": {"r²SCAN+rVV10": ["16.8 to 20.4", "14.5 to 17.4", "13.0 to 15.2"], "rev-vdW-DF2": ["18.0 to 21.6", "15.6 to 18.3", "13.9 to 16.0"], "optB88-vdW": ["15.0 to 17.5", "13.1 to 15.0", "11.8 to 13.3"], "spread": [4.1, 3.3, 2.7]}}, "at_250_C": {"without the inhibitor": "By r²SCAN+rVV10, on Mo(110) the precursor binds by 4.5 eV and stays, and is assumed to be taken up at every collision, which is an upper limit, as any barrier on its way in is left out. On Mo(110) its bound state already has a bond far longer than in the gas, and so is partly reacted. On Si₃N₄ the precursor is taken up by reacting (Mo(C₆H₆)₂ → Mo(C₆H₆)* + C₆H₆), at under 10^-10 s⁻¹. On Si₃N₄ that reaction may have an easier way than the one that is given, so the rate may be too low. Its calculated uptake is at least tenfold faster on Mo(110) by all 3 methods."}}, "run_times": {"about": "Measured hours of all the calculations that this pair draws on, most of which other records share. A card is a GPU.", "programs": ["dft", "dft", "PET-MAD-S 1.6.0", "simple-dftd3 1.7"], "r²SCAN+rVV10": {"core_hours": 1692.82, "card_hours": 0.58}, "rev-vdW-DF2": {"core_hours": 146.91}, "optB88-vdW": {"core_hours": 137.04}, "HSE06-D3(BJ)": {"core_hours": 0.23, "card_hours": 0.09}, "ωB97M-V": {"core_hours": 0.1, "card_hours": 0.15}, "searches, and other runs": {"core_hours": 467.41, "card_hours": 0.26}}}